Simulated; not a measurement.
{"title": "On β-ZrF₄(-111), SiCl₂(CH₃)₂ hands one Cl to one Zr atom, and leaves with one of the surface's halogen atoms", "sort": "barrier of a ligand exchange", "process": "A model of a step in thermal atomic layer etching. Materials and reagents are varied systematically, so this pair needn't be a known or workable etch.", "equation": "F* + SiCl₂(CH₃)₂ → Cl* + SiFCl(CH₃)₂", "notation": "A star marks what is bound to the surface. Each gas is the one written molecule, though some would condense or form dimers, as those of Al and Ga do strongly.", "surface": "β-ZrF₄(-111). The reacting atom is one of the top Zr atoms, chosen for its low coordination. It starts with 6 F as neighbours, of which 1 F is terminal. Only paths that hand the ligand to that atom were searched.", "series": [{"series": "On fluorides and fluorinated surfaces, SiCl₂(CH₃)₂ hands one Cl to a metal atom, and leaves with one of the surface's halogen atoms", "what_changes": "the surface", "here": "β-ZrF₄(-111)"}, {"series": "On surfaces of ZrF₄, SiCl₂(CH₃)₂ hands one Cl to a metal atom, and leaves with one of the surface's halogen atoms", "what_changes": "the face or the site", "here": "β-ZrF₄(-111)"}, {"series": "On β-ZrF₄(-111), a reagent hands one Cl to one Zr atom, and leaves with one of the surface's halogen atoms", "what_changes": "the reagent", "here": "SiCl₂(CH₃)₂"}, {"series": "On β-ZrF₄(-111), a compound of Si hands one Cl to one Zr atom, and leaves with one of the surface's halogen atoms", "what_changes": "the ligands that stay", "here": "SiCl₂(CH₃)₂"}], "method": {"slab": "The slab was cut from the crystal, at r²SCAN+rVV10's lattice, as a stoichiometric and nonpolar one whose ending the learned potential PET-MAD chose. Both its sides were relaxed in r²SCAN+rVV10 before its lowest atoms were held. For this record DFT relaxed all but the 40 held atoms of the slab's 135 (Zr₂₇F₁₀₈), in a periodic cell of 12.59 by 15.35 Å at 112° (1.80 nm²) that is 27.5 Å high.", "dft": "Plane-wave PAW DFT, with a cutoff of 570 eV (around which the plane waves fade out), the Γ point alone, Gaussian smearing of 0.02 eV and a dipole correction. Each gas is one molecule in a box, at the same cutoff. Structures were converged on r²SCAN+rVV10's own forces, to 0.03 eV/Å unless a doubt says otherwise, by our optimiser, in which a learned potential only chooses the next point. Each energy is then a single point with a search for lower electronic states, magnetic ones included. The values in HSE06-D3(BJ), rev-vdW-DF2, RPBE and ωB97M-V are such single points on r²SCAN+rVV10's structures, and not those methods' own minima or saddles. RPBE has no dispersion term, so can put a state that dispersion binds, as it does a large adsorbed molecule, far too high.", "search": "Paths were searched with the potential PET-MAD (PET-MAD-S 1.6, learned from r²SCAN without spin), with D3(BJ) added. From 30 choices of reacting atoms it relaxed 224 poses with the bonds half made, tried to climb from 41 of them to saddles, and drove the bonds from 20 other starts, and found 27 paths, repeats included. The choices were of these sorts: Si goes to a terminal F of the same Zr atom; Si goes to a terminal F that isn't bonded to that Zr atom; Si goes to a bridging F of the same Zr atom. 5 of the lowest paths were then tried in DFT. The record gives one that runs downhill from the gas if there is one, and otherwise the lowest, preferring those without side reactions. Each saddle has a negative curvature in DFT, and was followed down on both sides. A lower path, or another reaction altogether, may exist. Any barrier between the gas and the path's start wasn't searched for in DFT. Where a path's products lie above its saddle, it was ranked mostly by their energy in the potential. The potential also searched for deeper bound states, from about 30 starts in which the ligand had already passed. By the potential, none was deep enough for its rise to the products to exceed the path's largest.", "zero_point_terms": "They are harmonic, from the vibrations of 18 atoms at and around the reacting bonds, with all the others held.", "warnings": "The optimiser's points go through the program's interface for dynamics, which can warn of a trajectory's energy whenever the search jumps to an unrelated structure. A real change of electronic state at a given structure shows against its single point, and is then listed as a doubt."}, "known_errors": ["This sort missed our check against the temperatures at which chlorosilanes begin to exchange Cl for F on fluoride powders, which tests only an order. Over 14 cases, the path's highest point over the free reagent in r²SCAN+rVV10 put 16 of 22 like pairs (73%) in the measured order, where the mark was 75% and chance gives 50%. No other reagent or sort of surface was tested. Si(CH₃)₄, which doesn't react, lay above SiCl₄ on 5 of the 5 fluorides that have both values, where the mark was 5 of 6. No single step's measured barrier was found.", "A search with twice the effort and another seed led DFT to a highest saddle or a product over 0.1 eV lower in 8 of 28 repeated cases (by up to 1.19 eV), and to another sort of outcome in 3. On bare oxides alone, it found a lower one in 4 of 7. A finer k-mesh changed 14 cases' energies by 0.003 eV on average (0.4% of their mean size), and by at most 0.01.", "Molecules and crystals passed our check of the changes between like cases, against measured or tabulated enthalpies, which include the vibrations that these energies lack. r²SCAN+rVV10's mean errors, with their shares of the enthalpies' mean size, were 0.17 eV (5%) for 19 sublimations of halides, 0.10 eV (9%) for 13 gaseous dimers and adducts, 0.31 eV (33%) for 9 gas reactions that each exchange two to four F for Cl (half of it from InF₃ alone) and 0.33 eV (35%) for 4 reactions that form gaseous acetylacetonates. In the first two groups its values mostly lie above the enthalpies. On r²SCAN+rVV10's structures the four shares were 4, 8, 50 and 52% in HSE06-D3(BJ); 11, 10, 39 and 46% in rev-vdW-DF2; 43, 42, 41 and 53% in RPBE; 4, 5, 35 and 24% in ωB97M-V.", "Energies are electronic ones, extrapolated to no smearing, with no zero-point, thermal or entropy terms and no spin–orbit coupling. They hold for this slab and coverage, and the slab's size wasn't varied for this case."], "doubts": ["Some of these results are doubtful; see the notes after them."], "reacting_bonds": {"site_and_mechanism": "Si goes to a terminal F of the same Zr atom", "bonds_to_form": ["Cl137–Zr17", "Si136–F112"], "bonds_to_break": ["Si136–Cl137"], "bonds_free_to_break_or_stay": ["F112–Zr17"]}, "outcome": "One saddle was found on the path.", "values": [{"quantity": "barrier", "definition": "The energy of the saddle less that of the adsorbed complex. The path itself starts 0.18 eV above the latter, and no barrier between those two was calculated.", "eV": {"r²SCAN+rVV10": 1.01, "HSE06-D3(BJ)": 1.06, "rev-vdW-DF2": 0.96, "RPBE": 0.71, "ωB97M-V": 1.06}, "agreement": "The slab's 4 methods with dispersion span 0.10 eV, or 10% of r²SCAN+rVV10's value.", "zero_point_term_to_add_eV": {"r²SCAN+rVV10": 0.0}}, {"quantity": "saddle's energy from the gas", "definition": "The energy of the saddle less that of the reactants apart. It's negative where the saddle lies below the gas's level.", "eV": {"r²SCAN+rVV10": 0.31, "HSE06-D3(BJ)": 0.36, "rev-vdW-DF2": 0.44, "RPBE": 1.2, "ωB97M-V": 0.34}, "agreement": "The slab's 4 methods with dispersion agree on the sign, and span 0.13 eV, or 42% of r²SCAN+rVV10's value. RPBE, without dispersion, has the same sign as r²SCAN+rVV10.", "zero_point_term_to_add_eV": {"r²SCAN+rVV10": 0.03}}, {"quantity": "reverse barrier", "definition": "The energy of the saddle less that of the path's end.", "eV": {"r²SCAN+rVV10": 1.04, "HSE06-D3(BJ)": 1.06, "rev-vdW-DF2": 0.94, "RPBE": 0.79, "ωB97M-V": 1.05}, "agreement": "The slab's 4 methods with dispersion span 0.12 eV, or 12% of r²SCAN+rVV10's value.", "zero_point_term_to_add_eV": {"r²SCAN+rVV10": -0.01}}, {"quantity": "largest rise", "definition": "Each method's own largest rise from one state to a later one, between the reactants and the products, among the states that it calculated. In r²SCAN+rVV10 it's from the adsorbed complex to the saddle.", "eV": {"r²SCAN+rVV10": 1.01, "HSE06-D3(BJ)": 1.06, "rev-vdW-DF2": 0.96, "RPBE": 1.2, "ωB97M-V": 1.06}, "agreement": "The slab's 4 methods with dispersion span 0.10 eV, or 10% of r²SCAN+rVV10's value.", "zero_point_term_to_add_eV": {"r²SCAN+rVV10": 0.0}}, {"quantity": "adsorption energy", "definition": "The energy of the adsorbed complex less that of the reactants apart. It's negative where the gas binds, before it reacts. Only places near the reacting sites were searched.", "eV": {"r²SCAN+rVV10": -0.7, "HSE06-D3(BJ)": -0.7, "rev-vdW-DF2": -0.51, "RPBE": 0.49, "ωB97M-V": -0.72}, "agreement": "The slab's 4 methods with dispersion agree on the sign, and span 0.21 eV, or 30% of r²SCAN+rVV10's value. RPBE, without dispersion, has the opposite sign to r²SCAN+rVV10.", "zero_point_term_to_add_eV": {"r²SCAN+rVV10": 0.03}}, {"quantity": "reaction energy", "definition": "The energy of the products apart less that of the reactants apart. It's negative where the step releases energy. The surface after was relaxed from this path's end, and may not be in its lowest form.", "eV": {"r²SCAN+rVV10": -0.2, "HSE06-D3(BJ)": -0.18, "rev-vdW-DF2": -0.14, "RPBE": -0.06, "ωB97M-V": -0.16}, "agreement": "The slab's 4 methods with dispersion agree on the sign, and span 0.06 eV, or 30% of r²SCAN+rVV10's value. RPBE, without dispersion, has the same sign as r²SCAN+rVV10.", "zero_point_term_to_add_eV": {"r²SCAN+rVV10": 0.01}}, {"quantity": "reaction energy before anything leaves", "definition": "The energy of the path's end less that of the reactants apart.", "eV": {"r²SCAN+rVV10": -0.73, "HSE06-D3(BJ)": -0.7, "rev-vdW-DF2": -0.5, "RPBE": 0.41, "ωB97M-V": -0.71}, "agreement": "The slab's 4 methods with dispersion agree on the sign, and span 0.23 eV, or 32% of r²SCAN+rVV10's value. RPBE, without dispersion, has the opposite sign to r²SCAN+rVV10.", "zero_point_term_to_add_eV": {"r²SCAN+rVV10": 0.04}}, {"quantity": "desorption energy of what leaves", "definition": "The energy of the products apart less that of the path's end. It includes the surface's relaxation afterwards, and no barrier to it was searched for.", "eV": {"r²SCAN+rVV10": 0.53, "HSE06-D3(BJ)": 0.52, "rev-vdW-DF2": 0.36, "RPBE": -0.47, "ωB97M-V": 0.55}, "agreement": "The slab's 4 methods with dispersion agree on the sign, and span 0.19 eV, or 36% of r²SCAN+rVV10's value. RPBE, without dispersion, has the opposite sign to r²SCAN+rVV10.", "zero_point_term_to_add_eV": {"r²SCAN+rVV10": -0.03}}], "rate_constants": {"about": "log₁₀ of rates in s⁻¹ over one saddle at one site, by harmonic transition-state theory. Each takes its method's energies, and r²SCAN+rVV10's quantum vibrations of the atoms that the zero-point terms cover, with those under 50 cm⁻¹ raised to that. The spread is that of the methods with dispersion. It isn't the whole error, since tunnelling, other paths, anharmonic motion and the other atoms' entropy are left out. None is given where a barrier is too low for the theory, or from a molecule that the method binds by under 3kT. They haven't been checked against measurements, and aren't rates of growth or etching.", "tables": [{"of": "From the gas over the saddle. It's for a free site and an ideal gas at 1 Torr, and holds while adsorbed molecules mostly desorb again. None is given where they would mostly fill the site.", "rates": [{"celsius": 150, "log10_per_second": {"r²SCAN+rVV10": -4.5, "HSE06-D3(BJ)": -5.1, "rev-vdW-DF2": -6.1, "RPBE": -15.1, "ωB97M-V": -4.9}, "spread_in_decades": 1.6}, {"celsius": 250, "log10_per_second": {"r²SCAN+rVV10": -3.6, "HSE06-D3(BJ)": -4.1, "rev-vdW-DF2": -4.9, "RPBE": -12.2, "ωB97M-V": -3.9}, "spread_in_decades": 1.3}, {"celsius": 350, "log10_per_second": {"r²SCAN+rVV10": -3.0, "HSE06-D3(BJ)": -3.4, "rev-vdW-DF2": -4.1, "RPBE": -10.2, "ωB97M-V": -3.2}, "spread_in_decades": 1.1}]}, {"of": "From the adsorbed complex over the saddle. The molecule can desorb instead, so this doesn't rank gases by how readily they react.", "rates": [{"celsius": 150, "log10_per_second": {"r²SCAN+rVV10": 0.0, "HSE06-D3(BJ)": -0.6, "rev-vdW-DF2": 0.6, "RPBE": null, "ωB97M-V": -0.7}, "spread_in_decades": 1.3}, {"celsius": 250, "log10_per_second": {"r²SCAN+rVV10": 2.2, "HSE06-D3(BJ)": 1.8, "rev-vdW-DF2": 2.7, "RPBE": null, "ωB97M-V": 1.7}, "spread_in_decades": 1.0}, {"celsius": 350, "log10_per_second": {"r²SCAN+rVV10": 3.8, "HSE06-D3(BJ)": 3.4, "rev-vdW-DF2": 4.2, "RPBE": null, "ωB97M-V": 3.4}, "spread_in_decades": 0.8}]}, {"of": "Backwards from the path's end over the saddle. The molecule can desorb instead, so this doesn't rank gases by how readily they react.", "rates": [{"celsius": 150, "log10_per_second": {"r²SCAN+rVV10": 0.0, "HSE06-D3(BJ)": -0.2, "rev-vdW-DF2": 1.2, "RPBE": null, "ωB97M-V": -0.1}, "spread_in_decades": 1.4}, {"celsius": 250, "log10_per_second": {"r²SCAN+rVV10": 2.3, "HSE06-D3(BJ)": 2.2, "rev-vdW-DF2": 3.3, "RPBE": null, "ωB97M-V": 2.2}, "spread_in_decades": 1.1}, {"celsius": 350, "log10_per_second": {"r²SCAN+rVV10": 3.9, "HSE06-D3(BJ)": 3.8, "rev-vdW-DF2": 4.7, "RPBE": null, "ωB97M-V": 3.9}, "spread_in_decades": 0.9}]}]}, "notes": ["Where two minima follow each other on the path, the saddle between them wasn't located. They can differ in conformation or in bonding."], "states": {"about": "All of these are r²SCAN+rVV10's, unless a key names another method. An atom's number is its place in the cell, and a bonded neighbour is any atom within about 1.3 times the sum of the covalent radii, which at a saddle can be a mere contact. Energies count from the surface before the step, with any arriving gas far away. An imaginary wavenumber is from DFT's curvature along a direction that the optimiser's model gave, so its size is a lower limit. A slab's gap and edges are those of the whole thin slab at its k-points, surface states and underside included, so they aren't the material's own. Where a molecule has no bound empty level, its LUMO is a state of its box. The dipole is the whole cell's, and is positive where its positive end is on top.", "in_order": [{"state": "the surface before the step", "is": "a minimum", "lengths_Å": {"F112–Zr17": 1.88}, "bonded_neighbours_Å": {"Zr17": "F112 1.88, F49 1.99, F70 2.06, F61 2.09, F73 2.10, F77 2.11", "F112": "Zr17 1.88"}, "bader_charges_e": {"Zr17": 2.89, "F112": -0.66}, "gap_eV": {"r²SCAN+rVV10": 5.53, "HSE06-D3(BJ)": 7.03}, "band_edges_from_the_vacuum_eV": {"r²SCAN+rVV10": {"highest_filled": -10.1, "lowest_empty": -4.57}, "HSE06-D3(BJ)": {"highest_filled": -11.23, "lowest_empty": -4.21}}, "dipole_e_Å": 0.5}, {"state": "the arriving gas", "is": "a molecule of SiC₂H₆Cl₂", "lengths_Å": {"Si136–Cl137": 2.06}, "bonded_neighbours_Å": {"Si136": "C139 1.85, C143 1.85, Cl137 2.06, Cl138 2.06", "Cl137": "Si136 2.06"}, "bader_charges_e": {"Si136": 2.97, "Cl137": -0.79}, "homo_lumo_gap_eV": {"r²SCAN+rVV10": 7.34, "HSE06-D3(BJ)": 7.61}}, {"state": "the adsorbed complex", "is": "a minimum off the path, the lowest that was found with the gas whole, which may lie at another site", "energy_eV": -0.7, "lengths_Å": {"Si136–Cl137": 2.1, "Cl137–Zr14": 3.04, "Cl137–F117": 2.9}, "bonded_neighbours_Å": {"Zr14": "F63 1.92, F107 2.05, F117 2.06, F86 2.13, F70 2.17, F100 2.19, F72 2.26, Cl137 3.04", "F117": "Zr14 2.06, Zr21 2.20", "Si136": "C139 1.83, C143 1.84, Cl138 2.06, Cl137 2.10", "Cl137": "Si136 2.10, Zr14 3.04"}, "bader_charges_e": {"Zr14": 2.9, "F117": -0.74, "Si136": 2.96, "Cl137": -0.76, "sum over the atoms from the gas": 0.09}, "gap_eV": {"r²SCAN+rVV10": 4.06, "HSE06-D3(BJ)": 5.06}, "dipole_e_Å": 1.11, "other_bonds_since_the_reactants": "Zr14–Cl137 formed"}, {"state": "the path's start", "is": "a minimum", "energy_eV": -0.52, "lengths_Å": {"Cl137–Zr17": 4.99, "Si136–F112": 3.97, "Si136–Cl137": 2.09, "F112–Zr17": 1.89}}, {"state": "intermediate 1", "is": "a minimum", "energy_eV": -0.27, "lengths_Å": {"Cl137–Zr17": 2.97, "Si136–F112": 3.16, "Si136–Cl137": 2.12, "F112–Zr17": 1.9}}, {"state": "the saddle", "is": "a saddle", "energy_eV": 0.31, "lengths_Å": {"Cl137–Zr17": 2.5, "Si136–F112": 1.83, "Si136–Cl137": 2.55, "F112–Zr17": 2.12}, "angles_deg": {"Si136–Cl137–Zr17": 90, "F112–Zr17–Cl137": 68, "Cl137–Si136–F112": 71, "Zr17–F112–Si136": 129}, "imaginary_wavenumber_per_cm": 114, "bonded_neighbours_Å": {"Zr17": "F49 2.00, F77 2.08, F73 2.10, F70 2.10, F112 2.12, F61 2.12, Cl137 2.50", "F112": "Si136 1.83, Zr17 2.12", "Si136": "F112 1.83, C143 1.84, C139 1.85, Cl138 2.10, Cl137 2.55", "Cl137": "Zr17 2.50, Si136 2.55"}, "bader_charges_e": {"Zr17": 2.85, "F112": -0.83, "Si136": 2.95, "Cl137": -0.62}, "gap_eV": {"r²SCAN+rVV10": 3.49, "HSE06-D3(BJ)": 4.53}, "dipole_e_Å": 0.75}, {"state": "the path's end", "is": "a minimum", "energy_eV": -0.73, "lengths_Å": {"Cl137–Zr17": 2.35, "Si136–F112": 1.65, "Si136–Cl137": 4.07, "F112–Zr17": 2.33}, "bonded_neighbours_Å": {"Zr17": "F49 2.03, F70 2.09, F77 2.11, F61 2.13, F73 2.14, F112 2.33, Cl137 2.35", "F112": "Si136 1.65, Zr17 2.33", "Si136": "F112 1.65, C139 1.83, C143 1.84, Cl138 2.04", "Cl137": "Zr17 2.35"}, "bader_charges_e": {"Zr17": 2.81, "F112": -0.88, "Si136": 3.06, "Cl137": -0.57}, "gap_eV": {"r²SCAN+rVV10": 3.93, "HSE06-D3(BJ)": 4.96}, "dipole_e_Å": 0.81}, {"state": "the surface after the step", "is": "a minimum", "lengths_Å": {"Cl137–Zr17": 2.33}, "bonded_neighbours_Å": {"Zr17": "F49 1.99, F70 2.06, F61 2.09, F73 2.09, F77 2.11, Cl137 2.33", "Cl137": "Zr17 2.33"}, "bader_charges_e": {"Zr17": 2.8, "Cl137": -0.58}, "gap_eV": {"r²SCAN+rVV10": 4.59, "HSE06-D3(BJ)": 5.63}, "band_edges_from_the_vacuum_eV": {"r²SCAN+rVV10": {"highest_filled": -9.15, "lowest_empty": -4.56}, "HSE06-D3(BJ)": {"highest_filled": -9.83, "lowest_empty": -4.2}}, "dipole_e_Å": 0.5}, {"state": "the leaving gas", "is": "a molecule of SiC₂H₆ClF", "lengths_Å": {"Si136–F112": 1.6}, "bonded_neighbours_Å": {"F112": "Si136 1.60", "Si136": "F112 1.60, C143 1.84, C139 1.84, Cl138 2.06"}, "bader_charges_e": {"F112": -0.87, "Si136": 3.08}, "homo_lumo_gap_eV": {"r²SCAN+rVV10": 7.42, "HSE06-D3(BJ)": 7.71}}]}, "structures": {"about": "Positions in Å of the reacting groups and the atoms that hold them, with the vacuum along +z. The minima and saddles are r²SCAN+rVV10's. The slab is periodic in its plane, so two bonded atoms may be printed a cell apart.", "the path's start": "Zr17 1.16 2.70 14.72; F49 -0.47 1.57 14.68; F61 -0.07 4.36 14.42; F70 2.50 1.15 14.54; F73 2.75 4.02 14.41; F77 0.92 2.79 12.64; F112 1.19 2.96 16.59; Si136 -0.13 6.46 17.95; Cl137 0.16 7.39 16.10; Cl138 -0.77 7.92 19.24; C139 1.50 5.81 18.51; H140 1.40 5.37 19.51; H141 1.85 5.03 17.83; H142 2.25 6.60 18.55; C143 -1.47 5.22 17.73; H144 -2.39 5.70 17.40; H145 -1.18 4.45 17.01; H146 -1.68 4.72 18.69", "the saddle": "Zr17 1.11 2.67 14.82; F49 -0.59 1.62 14.73; F61 -0.11 4.34 14.32; F70 2.51 1.18 14.36; F73 2.72 3.96 14.44; F77 0.88 2.69 12.75; F112 1.42 1.44 16.52; Si136 1.04 1.78 18.29; Cl137 0.85 3.94 16.96; Cl138 1.05 3.11 19.91; C139 2.49 0.72 18.75; H140 2.43 0.46 19.81; H141 2.53 -0.19 18.14; H142 3.42 1.27 18.60; C143 -0.66 1.09 18.23; H144 -1.38 1.82 17.87; H145 -0.71 0.22 17.57; H146 -0.96 0.79 19.23", "the path's end": "Zr17 1.08 2.65 14.86; F49 -0.67 1.64 14.68; F61 -0.14 4.32 14.35; F70 2.55 1.21 14.48; F73 2.70 3.95 14.34; F77 0.86 2.69 12.76; F112 1.03 0.92 16.42; Si136 0.71 -0.24 17.55; Cl137 1.15 3.76 16.93; Cl138 0.41 0.81 19.27; C139 2.24 -1.24 17.66; H140 2.13 -2.02 18.42; H141 2.44 -1.73 16.71; H142 3.09 -0.62 17.93; C143 -0.84 -1.08 17.05; H144 -1.68 -0.39 17.04; H145 -0.72 -1.53 16.06; H146 -1.07 -1.88 17.76"}, "notes_on_the_results": {"doubts": ["In the adsorbed complex, from which the barrier counts, the gas is bonded to Zr14 and not to the reacting site. It binds there by 0.70 eV in r²SCAN+rVV10, so much of that value may be its release, and not the reaction's own barrier."]}, "run_times": ["search for a molecule's low forms with the learned potential OrbMol-v2, 2 runs (11 atoms): 19 s each on 8 vCPUs (AMD EPYC).", "search for the step's paths with the learned potential PET-MAD and D3(BJ) (146 atoms): 7,071 s on 16 vCPUs (AMD EPYC).", "r²SCAN+rVV10 relaxation, with the learned potential PET-MAD choosing the steps, 10 runs (135 to 146 atoms): 48 to 280 s each on 16 vCPUs (AMD EPYC, Intel Xeon).", "r²SCAN+rVV10 single point, with a search for lower electronic states, 14 runs (135 to 146 atoms): 111 to 329 s each on 16 vCPUs (AMD EPYC, Intel Xeon).", "r²SCAN+rVV10 relaxation of a molecule in the DFT code, with the learned potential PET-MAD choosing the steps, 3 runs (11 atoms): 19 to 63 s each on 8 vCPUs (AMD EPYC, Intel Xeon).", "r²SCAN+rVV10 single point of a molecule in the DFT code, with a search for lower electronic states, 5 runs (11 atoms): 28 to 114 s each on 8 vCPUs (AMD EPYC, Intel Xeon).", "r²SCAN+rVV10 search for saddles and their ends in the DFT code, with the learned potential PET-MAD choosing the steps (146 atoms): 1,888 s on 16 vCPUs (AMD EPYC).", "rev-vdW-DF2 single point of a molecule in the DFT code, with a search for lower electronic states, 4 runs (11 atoms): 26 to 38 s each on 8 vCPUs (AMD EPYC).", "RPBE single point of a molecule in the DFT code, with a search for lower electronic states, 4 runs (11 atoms): 14 to 20 s each on 8 vCPUs (AMD EPYC, Intel Xeon).", "HSE06-D3(BJ) single point of a molecule in the DFT code, with a search for lower electronic states, 4 runs (11 atoms): 33 to 39 s each on 8 vCPUs (AMD EPYC, Intel Xeon).", "ωB97M-V single point of a molecule in the DFT code, with a search for lower electronic states, 2 runs (11 atoms): 112 to 255 s each on 8 vCPUs (AMD EPYC, Intel Xeon).", "rev-vdW-DF2 single point, with a search for lower electronic states, 3 runs (135 atoms): 48 to 82 s each on 16 vCPUs (AMD EPYC, Intel Xeon).", "RPBE single point, with a search for lower electronic states, 3 runs (135 atoms): 36 to 67 s each on 16 vCPUs (AMD EPYC).", "HSE06-D3(BJ) single point, with a search for lower electronic states, 2 runs (135 atoms): 727 to 883 s each on 16 vCPUs (Intel Xeon).", "ωB97M-V single point, with a search for lower electronic states, 2 runs (135 atoms): 2,100 to 4,753 s each on 16 vCPUs (AMD EPYC, Intel Xeon).", "rev-vdW-DF2 single points on 4 structures in the DFT code, with a search for lower electronic states (146 atoms): 721 s on 16 vCPUs (Intel Xeon).", "RPBE single points on 4 structures in the DFT code, with a search for lower electronic states (146 atoms): 309 s on 16 vCPUs (Intel Xeon).", "HSE06-D3(BJ) single points on 4 structures in the DFT code, with a search for lower electronic states (146 atoms): 87 s on one H100.", "ωB97M-V single points on 4 structures in the DFT code, with a search for lower electronic states (146 atoms): 254 s on one H100.", "r²SCAN+rVV10 force constants by finite differences in the DFT code, 5 runs (135 to 146 atoms): 561 to 3,493 s each on 16 vCPUs (AMD EPYC, Intel Xeon, Intel Xeon 6975P-C).", "r²SCAN+rVV10 force constants by finite differences in the DFT code, 2 runs (11 atoms): 260 to 989 s each on 8 vCPUs (AMD EPYC, Intel Xeon).", "search for bound states with the learned potential PET-MAD and D3(BJ) (146 atoms): 355 s on 16 vCPUs (Intel Xeon).", "HSE06-D3(BJ) single point, with a search for lower electronic states (135 atoms): 21 s on one H200.", "ωB97M-V single point, with a search for lower electronic states (135 atoms): 58 s on one H100.", "search for low forms with the learned potential PET-MAD and D3(BJ) (135 atoms): 1,232 s on 16 vCPUs (Intel Xeon).", "r²SCAN+rVV10 relaxation of a molecule in the DFT code, with the learned potential OrbMol-v2 choosing the steps, 2 runs (11 atoms): 19 to 20 s each on 16 vCPUs (AMD EPYC).", "a run of the DFT code that needed more memory, 2 runs (11 atoms): 52 to 53 s each on 8 vCPUs (AMD EPYC).", "ωB97M-V single point of a molecule in the DFT code, with a search for lower electronic states, 2 runs (11 atoms): 19 to 21 s each on one H200."]}